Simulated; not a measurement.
{"formula": "BiAuOSe", "space_group": "P2_1", "property": "effective masses", "method": {"name": "r²SCAN without spin–orbit coupling or phonons, as the bare bands' conductivity masses, averaged over each edge's carriers at 300 K", "program": "The DFT code and BoltzTraP2 26.3.1", "known_error": "Without spin–orbit coupling, masses in compounds of Tl, Pb, Bi, Po or At can be far off, and in our tests on two lead chalcogenides were about four times the measured ones or more."}, "notes": ["A carrier's mass is the harmonic mean over directions.", "The distance to the next band is the least at one k-point, among the states within 0.1 eV of the edge.", "Spin–orbit coupling on its heavy atoms can change the masses markedly.", "Coordinates of k are in the reciprocal axes of the conventional cell.", "The remaining notes are on the crystal's structure and ground state.", "Without spin–orbit coupling, the gap in r²SCAN of a compound of Pb, Bi or Po can be far wider than the real one, as it is in PbTe and Bi₂Te₃.", "With spin–orbit coupling a gap in r²SCAN is usually too narrow, so it needn't be nearer the real one than the gap without."], "structure": {"cell": {"a": 5.781, "b": 5.786, "c": 10.839, "beta": 94.32}, "sites": [["Bi", "2a", -0.0299, 0, 0.1237], ["Bi", "2a", 0.486, 0.9988, 0.8953], ["Au", "2a", 0.1318, 0.4917, 0.4926], ["Au", "2a", 0.351, 0.2193, 0.3097], ["O", "2a", 0.2589, 0.2623, 0.9938], ["O", "2a", 0.2631, 0.7389, 0.9888], ["Se", "2a", 0.0273, 0.5031, 0.2693], ["Se", "2a", 0.3542, 0.4261, 0.6892]], "relaxed_in": "r²SCAN", "starting_structure": "a calculated one from the Open Quantum Materials Database"}, "values": {"electron_mass_mₑ": 0.54, "electron_masses_by_direction_mₑ": {"along b": 0.29, "at 2° from a": 0.52, "at 2° from the normal to the ab plane": 6.2}, "electron_density_of_states_mass_mₑ": 0.86, "effective_density_of_conduction_states_at_300_K_per_cm3": 2e+19, "conduction_bottom_at": "zone-boundary point k = (0, 0, 0.5)", "distance_to_the_next_conduction_band_eV": 0.16, "hole_mass_mₑ": 1.4, "hole_masses_by_direction_mₑ": {"at 28° from [10−1]": 0.98, "along b": 1.2, "at 6° from [101]": 3.1}, "hole_density_of_states_mass_mₑ": 2.9, "effective_density_of_valence_states_at_300_K_per_cm3": 1.3e+20, "valence_top_at": "zone-boundary point k = (0, 0, 0.5)", "distance_to_the_next_valence_band_eV": 0.0}, "ground_state": {"method": "r²SCAN", "program": "dft", "energy_above_hull_meV_per_atom": 78, "magnetic_order": "none"}, "run_times": {"this_property": ["r²SCAN single point with band energies, 6 runs (16 atoms, 36 k-points): from 21 s (bands at 48 k-points) to 66 s (bands at 320 k-points) on 16 vCPUs (AMD EPYC), summing to 4.0 min.", "BoltzTraP2, band interpolation and Boltzmann transport (16 atoms, 6 bands, 805 irreducible k-points): 23 s on 4 vCPUs (AMD EPYC).", "Together these used 66 vCPU-minutes."]}}